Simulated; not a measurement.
{"fragment": "CH2OH", "formula": "CH3O", "covered_by": "CO*, 10 in the cell, or 9.9 a nm²", "face": "Rh(111)", "about": "Part of a network of reactions for the thermal atomic layer deposition of Rh on itself. The slab was cut from the crystal at rev-vdW-DF2's lattice (a = 3.811 Å), and is 6.6 Å thick, with its lowest 50% of atoms held. In rev-vdW-DF2's tests of this slab with Cl, CO and an adatom, a finer k-mesh than the energies' moved an energy of adsorption by up to 0.01 eV (0.6%), a wider cell (where the site was the same) by 0.04 eV (2.1%), and more held layers by 0.06 eV (3.0%), where the percentages are of those energies' mean size. The clean slab has no moment in rev-vdW-DF2, but r²SCAN+rVV10 has a magnetic state that is 3 meV an atom lower, which isn't used.", "method": "Plane-wave PAW DFT in our DFT code. rev-vdW-DF2 made the structures and vibrations, from starts that learned potentials proposed, and r²SCAN+rVV10, optB88-vdW and RPBE are single points on those structures. optB88-vdW is close kin to rev-vdW-DF2, so their agreement shows little. RPBE has no dispersion, so it binds large fragments too weakly, to the slab and to each other. A star marks what is adsorbed. Energies are electronic, with no zero-point energy unless they say so. PET-MAD ran with D3 dispersion. The slab is Rh64, with its lowest 32 atoms held, in a cell of 1.01 nm² by 22.5 Å, with a dipole correction. Its k-mesh is 2×2 shifted for structures and 3×3 shifted for energies, which are extrapolated from a Gaussian smearing of 0.2 eV. Each energy had a search for lower electronic states. rev-vdW-DF2's also tested for a magnet, and the other methods have spin only where it found one. In a bond or a structure the slab's atoms are marked (s) and the layer's (l), and z is from the slab's highest atom under the layer alone. Atoms count as bonded within 1.22 times the sum of their covalent radii plus 0.1 Å, and hollows of different stacking aren't told apart. Wavenumbers are with the slab held still, so by the reduced mass the stretch of a bond to one of its atoms is too low, by up to about half where that atom is much the lighter. The layer is held still too, so the stretch of a heavy atom's bond to one of its light atoms can be several times too low. The layer's copies are spectators, and whatever the equation names is added to them. Every structure has that same count, which stay whole on the slab but are arranged anew, and its energy is taken against the layer alone, as its own search arranged it, which needn't be the lowest way. What is added can squeeze the spectators into the rest of a small cell, which can cost more than on a wide face at this coverage. Only a metal atom that is added, bare or in a complex, may bond to spectators, and not if one of its ligands is their like. Any other bond to one counts as another species, and so as another step. Whether such a layer would form, or last at a process's temperature, isn't tested here.", "the_layer_alone_in_rev-vdW-DF2": {"copies_by_their_bonds": {"C to 3 Rh": 6, "C to 2 Rh": 2, "C to 1 Rh": 2}}, "known_errors": ["Against 9 binding energies of H, O and small molecules on Ru, Rh and Ir, derived from measurements, the mean absolute error was 0.33 eV (29% of the mean size) in rev-vdW-DF2, 0.49 (43%) in r²SCAN+rVV10, 0.33 (29%) in optB88-vdW and 0.29 (25%) in RPBE. In rev-vdW-DF2, all of them were too strong. RPBE's error is mostly that of NH₃ and two alkanes, which it binds too weakly or not at all. In rev-vdW-DF2, 7 differences between them of over 0.2 eV (0.61 on average) were 25% off, and 100% had the right sign. So rev-vdW-DF2 missed our pass mark (0.2 eV and 25%, with differences under 50% off and 85% right in sign). Trends between faces are barely tested. No measured case had a halogen, a precursor or a large ligand, or was on Mo or a compound.", "That check is of clean faces. Among spectators only two values were checked, water's binding among O on Ru and CO's barrier to burning among O on Rh (with 0.44 of a layer, against the measured 0.5), and the mean absolute error was 0.18 eV (20% of the mean size) in rev-vdW-DF2, 0.33 (37%) in r²SCAN+rVV10, 0.18 (21%) in optB88-vdW and 0.27 (30%) in RPBE. These are too few for a pass.", "A lower arrangement may exist. A fragment that is no step's reactant has seldom had such a start.", "Of 161 random states and tops on covered faces, a search twice as long from another seed found one lower by over 0.1 eV for 29 (18%), by 1.12 eV at most, and only a higher one for 25. It found one for 1 of the 2 that had none.", "In 14 random cases with no spin in the narrower cells, VASP's r²SCAN+rVV10 gave the saddles' heights over their two ends within 0.008 eV of this program's on average (1.0% of their mean size), and 0.04 eV at worst."], "search": "The learned potential PET-MAD relaxed 72 starts, and then 32 changes to the lowest. Some were set aside, as it bonded to a spectator (21 starts). Another learned potential relaxed the lowest again. DFT relaxed 5 of the proposed structures.", "reaction": "CH4(g) + H2O(g) → CH2OH* + 1.5 H2(g)", "its_energy_eV": {"covered": {"rev-vdW-DF2": 1.33, "r²SCAN+rVV10": 1.28, "optB88-vdW": 1.25, "RPBE": 2.62, "range": "1.37 eV, 85% of their mean size (0.08 eV without RPBE)", "signs": "agree"}, "clean": {"rev-vdW-DF2": 0.9, "r²SCAN+rVV10": 0.87, "optB88-vdW": 0.87, "RPBE": 1.75}}, "rise_from_the_clean_face_eV": {"rev-vdW-DF2": 0.42, "r²SCAN+rVV10": 0.4, "optB88-vdW": 0.38, "RPBE": 0.87, "range": "0.49 eV, 95% of their mean size (0.04 eV without RPBE)", "signs": "agree"}, "in_rev-vdW-DF2": {"bonded": "C to 1 Rh", "bonded_on_the_clean_face": "C to 1 Rh; O to 1 Rh", "bonds_to_the_slab_Å": {"C1–Rh(s)": [2.18]}, "own_bonds_Å": {"C1–H2": 1.09, "C1–H3": 1.09, "C1–O4": 1.37, "O4–H5": 0.99}, "bader_charge_e": 0.18, "bader_charges_e": {"C1": 0.45, "H2": 0.1, "H3": 0.09, "O4": -1.05, "H5": 0.6}, "work_function_eV": {"the_layer_alone": 7.07, "with_it": 6.68}, "wavenumbers_cm-1": "94 183 211 246 390 610 758 981 1115 1176 1364 1427 3020 3130 3420", "to_the_nearest_spectators_Å": ["H5–O(l) 1.82", "H2–O(l) 2.23", "H3–O(l) 2.26"], "structure_Å": "C1 0.00 0.00 2.12; H2 0.95 0.46 2.37; H3 -0.88 0.56 2.46; O4 0.00 -1.31 2.51; H5 -0.93 -1.57 2.72; Rh(s) -0.02 0.22 -0.05; O(l) -2.71 -1.33 2.43; O(l) 2.69 1.86 2.52; O(l) -2.74 1.84 2.52"}, "run_times": ["a search for a fragment's layers with the learned potential PET-MAD (104 atoms): 1,546 s on 16 vCPUs (AMD EPYC).", "anneals by molecular dynamics, and relaxations with a learned potential, and not DFT (84 atoms): 80 s on one shared H100.", "relaxations with a learned potential, and not DFT, 2 runs (84 to 89 atoms): 2 s each on one shared H100.", "rev-vdW-DF2 relaxation of a slab in our DFT code, 9 runs (84 to 89 atoms): 51 to 234 s each on 16 vCPUs (AMD EPYC, Intel Xeon).", "rev-vdW-DF2 single point on a slab in our DFT code, with a search for lower electronic states, 4 runs (84 to 89 atoms): 41 to 417 s each on 16 vCPUs (AMD EPYC, Intel Xeon).", "a search for a fragment's poses with the learned potential PET-MAD (69 atoms): 173 s on 16 vCPUs (AMD EPYC).", "a search for a fragment's poses among spectators with the learned potential PET-MAD (89 atoms): 537 s on 16 vCPUs (Intel Xeon).", "r²SCAN+rVV10 single point on a slab in our DFT code, with a search for lower electronic states, 2 runs (84 to 89 atoms): 127 to 304 s each on 16 vCPUs (AMD EPYC, Intel Xeon).", "optB88-vdW single point on a slab in our DFT code, with a search for lower electronic states, 2 runs (84 to 89 atoms): 64 to 85 s each on 16 vCPUs (AMD EPYC).", "RPBE single point on a slab in our DFT code, with a search for lower electronic states, 2 runs (84 to 89 atoms): 76 to 110 s each on 16 vCPUs (Intel Xeon).", "rev-vdW-DF2 force constants of an adsorbate by finite differences in our DFT code (89 atoms): 507 s on 16 vCPUs (AMD EPYC)."]}